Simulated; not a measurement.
{"formula": "BaCuB2O5", "space_group": "C2", "property": "the electronic and static permittivities, Born charges and optical vibrations at Γ", "method": {"name": "a repeat of the dielectric response, starting from the crystal as relaxed in r²SCAN", "program": "VASP 6.6.1", "run_in": "PBEsol+U", "the_first_calculation_was_run_in": "PBEsol+U", "as_run": ["VASP calculated the response to a field by perturbation theory, and the vibrations at Γ from displacements in PBEsol+U, for the crystal as our DFT code relaxed it, in its magnetic order."], "by_quantity": ["birefringence: PBEsol+U, of the electrons alone, at long wavelengths, on the crystal relaxed again in that; in size", "electronic permittivity, static permittivity: PBEsol+U, on the crystal relaxed again in that", "refractive index: PBEsol+U, of the electrons alone, at long wavelengths, on the crystal relaxed again in that"], "the_first_calculation_in_general": "Perturbation theory gives the electronic permittivity and Born charges, without dispersion corrections. Where it can't take the ground state's functional, the crystal is relaxed in another. Harmonic vibrations give the ions' part. Against measurements, r²SCAN's electronic permittivity was typically 5% off (HSE06's 2%), at worst 31% high or 66% low, and the top frequency 3%. Across 120 crystals, r²SCAN's static permittivity was typically 4% off below 20, and 21% above. Our DFT code gives the electrons' response and force constants. A repeat uses VASP. Our own scripts take slopes where VASP gives only forces or Berry phases, impose symmetry and sum rules, find the modes, and apply Gonze and Lee's formulas.", "caveats": ["VASP's response to a field is on a fixed k-mesh, and unlike our DFT code's has no test of its own error."]}, "notes": ["VASP calculated the response to a field by perturbation theory, and the vibrations at Γ from displacements in PBEsol+U, for the crystal as our DFT code relaxed it, in its magnetic order.", "VASP's response to a field is on a fixed k-mesh, and unlike our DFT code's has no test of its own error."], "values": {"electronic_permittivity": 3.23, "static_permittivity": 8.3, "refractive_index": 1.797, "birefringence": 0.209, "lowest_optical_vibration_at_Γ_in_cm⁻¹": 91, "highest_vibration_at_Γ_without_the_longitudinal_shift_in_cm⁻¹": 1330, "highest_vibration_at_Γ_with_the_longitudinal_shift_in_cm⁻¹": 1435}, "structure": {"cell": {"a": 6.47, "b": 9.159, "c": 4.02, "beta": 96.25}, "sites": [["Ba", "2a", 0, 0, 0], ["Cu", "2b", 0, 0.5893, 0.5], ["B", "4c", 0.1795, 0.3043, 0.405], ["O", "2b", 0, 0.2343, 0.5], ["O", "4c", 0.1867, 0.7243, 0.7559], ["O", "4c", 0.2157, 0.4482, 0.4708]], "relaxed_in": "r²SCAN", "starting_structure": "a measured one from the Crystallography Open Database"}, "notes_on_the_results": {"notes": ["Electronic permittivity ε∞, with the ions held: 3.54 along b, and from 2.80 to 3.34 in the plane of a and c, with a mean of 3.23. Well below the gap and above the vibrations, the mean gives a refractive index of 1.797, and the birefringence is 0.209.", "Born charges in e, as means over directions: Ba +2.69, Cu +1.90 (principal values +1.02, +2.31 and +2.36), B +2.06 (principal values +0.44, +2.68 and +3.05), O1 −1.69 (principal values −2.82, −1.54 and −0.72), O2 −1.77 (principal values −2.62, −1.46 and −1.21), O3 −1.74 (principal values −2.49, −1.59 and −1.14).", "Static permittivity, with the ions free and the cell held: 9.94 along b, and from 6.76 to 8.13 in the plane of a and c, with a mean of 8.28. Of the 5.05 that the ions add to the mean, 1.29 comes from the vibration at 91 cm⁻¹ (kinetic energy 53% Ba, 24% Cu and 19% O), 0.56 from that at 131 cm⁻¹ (34% O, 31% Ba and 29% Cu) and 0.53 from that at 103 cm⁻¹ (47% Ba and 43% Cu). The polar vibrations' mean frequency, weighted by what each adds and taken over inverse squares, is 132 cm⁻¹.", "Optical vibrations at Γ, without the longitudinal shift, run from 91 to 1330 cm⁻¹, and number 24. The lowest one's kinetic energy is 53% Ba, 24% Cu and 19% O, and the highest one's 75% B and 25% O. With the field that a long polar wave brings, the highest frequency in any direction is 1435 cm⁻¹."]}, "run_times": {"this_calculation": ["VASP, PBEsol+U DFPT permittivity and Born charges with their ground state (9 atoms, 324 k-points, spin-polarised): 24 min on 16 vCPUs (AMD EPYC).", "VASP, PBEsol+U forces in one displaced cell for Γ phonons, 27 runs (9 atoms, 120 k-points, spin-polarised): 88 s to 3.3 min each on 16 vCPUs, summing to 57 min.", "Together these used 21 vCPU-hours."]}}